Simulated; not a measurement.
{"formula": "Ba3SnP3", "space_group": "P2_1/c", "property": "Seebeck coefficient against doping and temperature", "of": {"carriers": "holes"}, "method": {"name": "Boltzmann equation at a constant relaxation time, on HSE06's bands with spin–orbit coupling, as our own script fitted them to its levels and r²SCAN's", "program": "The DFT code and BoltzTraP2 26.3.1", "known_error": "In our only tests with gaps over 1 eV in r²SCAN, on three oxides and TiCoSb, whose gaps reach 2.2 eV, it fell short of all 14 measured coefficients, typically by a third. Our checks add no k-points between the lines that a note describes, so a value can occasionally be off by several times what they show, above all where many bands cross near an edge, as in a supercell."}, "notes": ["Each mass is that of one parabolic band with as many holes and the same conductivity or Seebeck coefficient.", "The values without an axis are for grains of all orientations side by side. In so low a symmetry the axes are the conductivity's principal ones, which are found anew at each doping and temperature.", "While one sign of carrier conducts, the coefficient depends on how the relaxation time changes with energy, and not on its length. The second set of values has scattering in proportion to the density of states, which in doped crystals missed measurements by more, nearly always falling short, and sometimes had the wrong sign.", "The highest power factor is sought among the dopings of 10¹⁷ to 10²¹ per cm³ that give the coefficient the carriers' own sign, and leave the Fermi level within 0.5 eV of the gap.", "Doping only moves the Fermi level in the static crystal's bands, which is crude at 10²¹ per cm³. Phonon drag and polarons are left out, and whether the crystal can be so doped or so heated isn't calculated."], "caution": "The crystal's structure or ground state is in some doubt; see the notes after the results.", "structure": {"cell": {"a": 8.819, "b": 12.697, "c": 8.625, "beta": 114.23}, "sites": [["Ba", "4e", 0.0001, 0.1648, 0.0088], ["Ba", "4e", 0.2321, 0.5696, 0.2016], ["Ba", "4e", 0.4396, 0.2053, 0.821], ["Sn", "4e", 0.3354, 0.5062, 0.8616], ["P", "4e", 0.1664, 0.1322, 0.433], ["P", "4e", 0.2574, 0.6972, 0.8749], ["P", "4e", 0.3407, 0.0314, 0.0806]], "relaxed_in": "r²SCAN+rVV10", "starting_structure": "a calculated one from the Materials Project"}, "values": {"net_doping_per_cm3": [1e+18, 1e+19, 1e+20, 1e+21], "seebeck_coefficient_microvolt_per_K": {"300 K": [496, 301, 129, 26], "600 K": [592, 394, 205, 54], "900 K": [641, 445, 250, 76]}, "seebeck_coefficient_with_scattering_by_density_of_states_microvolt_per_K": {"300 K": [439, 245, 79, -11], "600 K": [528, 331, 144, 12], "900 K": [582, 385, 192, 40]}, "seebeck_coefficient_by_axis_microvolt_per_K": {"best conducting": {"300 K": [498, 303, 131, 15], "600 K": [591, 393, 203, 43], "900 K": [637, 440, 245, 66]}, "second": {"300 K": [499, 303, 131, 44], "600 K": [600, 403, 216, 73], "900 K": [655, 458, 265, 91]}, "third": {"300 K": [475, 278, 100, 8], "600 K": [555, 357, 166, 29], "900 K": [601, 409, 216, 65]}}, "conductivity_over_relaxation_time_1e18_per_ohm_m_s": {"300 K": [0.052, 0.51, 4.7, 26], "600 K": [0.042, 0.41, 3.8, 23], "900 K": [0.033, 0.33, 3.1, 20]}, "conductivity_over_relaxation_time_by_axis_1e18_per_ohm_m_s": {"best conducting": {"300 K": [0.094, 0.93, 8.5, 45], "600 K": [0.076, 0.75, 7.0, 39], "900 K": [0.059, 0.59, 5.6, 34]}, "second": {"300 K": [0.05, 0.49, 4.5, 30], "600 K": [0.041, 0.41, 3.9, 27], "900 K": [0.035, 0.34, 3.3, 25]}, "third": {"300 K": [0.012, 0.12, 0.91, 2.3], "600 K": [0.0075, 0.074, 0.63, 2.2], "900 K": [0.005, 0.049, 0.44, 2.0]}}, "undoped_seebeck_coefficient_microvolt_per_K": {"600 K": 404, "900 K": 325}, "undoped_seebeck_coefficient_with_scattering_by_density_of_states_microvolt_per_K": {"600 K": 625, "900 K": 484}, "undoped_seebeck_coefficient_by_axis_microvolt_per_K": {"best conducting": {"600 K": 510, "900 K": 420}, "second": {"600 K": 539, "900 K": 403}, "third": {"600 K": -469, "900 K": -396}}, "undoped_conductivity_over_relaxation_time_1e18_per_ohm_m_s": {"600 K": 1.3e-05, "900 K": 0.0019}, "undoped_conductivity_over_relaxation_time_by_axis_1e18_per_ohm_m_s": {"best conducting": {"600 K": 2.3e-05, "900 K": 0.0031}, "second": {"600 K": 1.2e-05, "900 K": 0.0019}, "third": {"600 K": 4.6e-06, "900 K": 0.00062}}, "undoped_carriers_of_each_sign_per_cm3": {"600 K": 210000000000000.0, "900 K": 3.9e+16}, "fermi_level_below_the_valence_band_top_eV": {"300 K": [-0.09, -0.02, 0.06, 0.25], "600 K": [-0.23, -0.11, 0.02, 0.23], "900 K": [-0.41, -0.23, -0.04, 0.21]}, "conductivity_mass_in_electron_masses": {"300 K": [0.54, 0.55, 0.61, 1.1], "600 K": [0.68, 0.68, 0.73, 1.2], "900 K": [0.86, 0.86, 0.91, 1.4]}, "seebeck_mass_in_electron_masses": {"300 K": [1.0, 1.0, 1.1, 0.86], "600 K": [1.1, 1.1, 1.1, 0.92], "900 K": [1.1, 1.1, 1.1, 0.88]}, "highest_power_factor_over_relaxation_time_1e10_W_per_m_K2_s": {"300 K": 7.8, "600 K": 17, "900 K": 22}, "doping_at_that_power_factor_per_cm3": {"300 K": 9e+19, "600 K": 2e+20, "900 K": 3e+20}, "seebeck_coefficient_at_that_power_factor_microvolt_per_K": {"300 K": 139, "600 K": 163, "900 K": 177}, "gap_of_these_bands_eV": 1.37}, "ground_state": {"method": "r²SCAN+rVV10", "program": "dft", "energy_above_hull_meV_per_atom": 0, "magnetic_order": "none"}, "notes_on_the_results": {"notes": ["The bands are r²SCAN's, corrected by a fit to HSE06's own levels at 34 k-points. Near the edges the fit misses a point that is left out of it by about 4 meV, on average.", "The bands have a gap of 1.37 eV, against a gap of 1.05 eV in r²SCAN with spin–orbit coupling.", "The sums count the calculated bands' states within 1.2 eV of the band edges, with BoltzTraP2's limit on the Fermi function's argument (fd._FD_XMAX) set to 60. For the second set, our script finds the mean squared velocity at each energy in bins of 0.005 meV, on up to eight randomly shifted k-meshes.", "BoltzTraP2 interpolated the bands from 1,080 k-points that symmetry leaves distinct, and misses further points near the edges by about 1 meV. The crystal's lattice planes lie up to 12.7 Å apart, so each k-point near a band edge was put on a line of 16 across the zone, at right angles to those planes. As a check, the sums were repeated with lines of half as many, and with a Fourier series that is smoother from one line to the next, each time with other random shifts. That changes the given tables of Seebeck coefficients and conductivities by 4% or less, with a coefficient's size taken as at least 86 μV/K and at most 500.", "The undoped values hang on the gap, and the coefficient above all on the assumption that electrons and holes have the same relaxation time. At 600 and 900 K they hold only for a perfect crystal, since a real one's defects can outnumber so few carriers. At 300 K so few carriers cross the gap that they aren't given.", "The remaining notes are on the crystal's structure and ground state.", "At its size, the gap in r²SCAN+rVV10 is typically 20 to 40% too narrow, by our tests, and can be under half the real one."]}, "run_times": {"this_property": ["r²SCAN single point (28 atoms, 12 k-points): 24 s on 4 vCPUs (AMD EPYC).", "r²SCAN single point (28 atoms, 48 k-points): 22 s on 16 vCPUs (AMD EPYC).", "r²SCAN single point with band energies, 3 runs (28 atoms, 12 k-points): from 11 s (bands at 10 k-points) to 31 s (bands at 49 k-points) on 16 vCPUs (AMD EPYC), summing to 57 s.", "r²SCAN+SOC single point with band energies, 9 runs (28 atoms, 12 k-points): from 32 s (bands at 4 k-points) to 2.4 min (bands at 50 k-points) on 16 vCPUs (AMD EPYC), summing to 15 min.", "Gaussian-process model of a hybrid's correction to the bands, 3 runs: 2 to 4 s each on 4 vCPUs (AMD EPYC), summing to 9 s.", "HSE06+SOC single point with band energies, 5 runs (28 atoms, 6 k-points, bands at 6 k-points, light settings): 2.1 to 3.5 min each on 32 vCPUs (AMD EPYC), summing to 14 min.", "r²SCAN+SOC single point with band energies, 13 runs (28 atoms, 12 k-points): from 1.9 min (bands at 61 k-points) to 10 min (bands at 60 k-points) on 16 vCPUs (Intel Xeon), summing to 58 min.", "BoltzTraP2, band interpolation and Boltzmann transport, 3 runs (28 atoms, 22 bands): from 12 s (557 irreducible k-points) to 24 s (1,080 irreducible k-points) on 4 vCPUs (AMD EPYC), summing to 52 s.", "Together these used 28 vCPU-hours."]}}